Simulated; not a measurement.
{"formula": "TiW", "space_group": "Fd-3m", "property": "dilute substitutional solute", "of": {"solute": "Pt"}, "method": {"name": "r²SCAN supercell, relaxed in a fixed cell and corrected for its strain", "program": "dft", "known_error": "In pure non-magnetic metals, plain r²SCAN missed 22 measured heats of solution by 0.13 eV on average and up to 0.5, 32 changes of volume by 0.6 Å³ and up to 3.8, with transition metals' the worst, and 18 bindings with a vacancy by 0.07 eV and up to 0.2, and all three heats at saturation were 0.3 to 0.7 eV too high; no compound was checked; no magnet was checked in this functional."}, "notes": ["One atom of Pt took the place of one of W or Ti in a ferromagnetic supercell of 64 atoms that repeats every 11.0 Å, and the atoms were relaxed in the fixed cell. Each of two unlike sites was calculated.", "No site between the atoms was calculated. Each relaxation kept its starting symmetry, so a lower form with less would have been missed. Zero-point motion and the entropy of vibrations are left out.", "The values leave out spin–orbit coupling.", "The remaining notes are on the crystal's structure and ground state.", "r²SCAN can give a metal moments that are too large, or that the real one lacks, and can choose the wrong order."], "values": {"replaces": "W", "heat_of_solution_from_its_element_eV": -1.86, "chemical_potential_of_the_replaced_atom_for_that_heat_from_its_element_eV": -0.11, "heat_of_solution_at_saturation_eV": 0.91, "change_of_volume_Å3_per_solute_atom": -3.0}, "structure": {"origin_choice": 2, "cell": {"a": 6.366}, "sites": [["Ti", "8a", 0.125, 0.125, 0.125], ["W", "8b", 0.375, 0.375, 0.375]], "relaxed_in": "r²SCAN", "starting_structure": "an ordered model of a disordered alloy, made by putting other elements into a structure from the Materials Project or the Crystallography Open Database and relaxing it with the learned potential PET-OMat"}, "ground_state": {"method": "r²SCAN", "program": "dft", "energy_above_hull_meV_per_atom": 36, "magnetic_order": "ferromagnetic"}, "notes_on_the_results": {"notes": ["Its heat of solution on W is −1.86 eV, counted from fcc Pt (space group Fm-3m), so dissolving it gives off heat. That is for the growth of the host that favours the solute most, with a chemical potential, counted from the element at 0 K, of −0.11 eV for W, in equilibrium with elemental Ti. It would be −1.78 eV on Ti, in the growth that favours each. At saturation the heat on W is 0.91 eV, with chemical potentials, counted from the elements at 0 K, of −2.78 eV for Pt and −0.11 eV for W, in equilibrium with solid TiW₄ from our own calculations and solid Ti₃Pt from the Materials Project. That heat depends on how stable solid TiW₄ really is, for which only a predicted structure was used. The higher that is, the less dissolves. The host lies 36 meV per atom above its competing phases, which set the chemical potentials. Its own atoms' are on average that much higher, and one element's may be several times that, which would shift the heats.", "Relaxing moves the nearest atoms: 10 Ti by 0.03 Å inwards on average; 4 W by 0.10 Å outwards on average. By the cell's stress and the host's bulk modulus, each atom of Pt would shrink the crystal by 3.0 Å³, or 19% of a mean atom's volume. The Pt has next to no moment. It changes the crystal's net moment by −2.87 μB."]}, "run_times": {"this_property": ["Choice of a supercell: 3 s on 16 vCPUs (AMD EPYC).", "r²SCAN single point, 3 runs (4 atoms, 3,456 k-points, spin-polarised): 11 to 12 s each on 4 vCPUs (AMD EPYC), summing to 35 s.", "r²SCAN single point, 6 runs (64 atoms, spin-polarised): from 67 s (3×3×3 k-mesh) to 8.3 min (6×6×6 k-mesh) on 16 vCPUs (AMD EPYC), summing to 17 min.", "r²SCAN relaxation in a fixed cell, 4 runs (64 atoms, 3×3×3 k-mesh, spin-polarised): from 99 s to 1.9 min (both of those: 4 steps) on 16 vCPUs (AMD EPYC), summing to 7.3 min.", "Together these used 6.6 vCPU-hours.", "Its runs, timed or not, include those on the perfect crystal, but not any shared ones behind its elements' energies and its competing phases."]}}